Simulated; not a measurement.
{"formula": "Cu2NiSiO5", "space_group": "C2/m", "property": "electric field gradients and quadrupole couplings", "method": {"name": "r²SCAN+U (U = 2.4 eV on Ni)", "program": "our DFT code", "known_error": "In our tests on 74 crystals, none a known magnet or with a U, 83 quadrupole couplings lay typically 10% from the measured ones, but small ones can be far off, and in four salts with nearly degenerate d orbitals Fe's Mössbauer splittings were mostly 1.6 to 3 times too large."}, "notes": ["The gradients are for atoms at rest. Vzz is the tensor's principal value of largest size. A coupling is the size of eQVzz/h, for the isotope's tabulated quadrupole moment Q (Stone, IAEA, INDC(NDS)-0833, 2021). A site's number counts its element's sites in the structure's order.", "The gradient at Ni is less sure than the known error says. In our repeats of gradients over 0.3 × 10²¹ V/m² that passed our other checks, our DFT code's and VASP's sizes differed by over a quarter at 17 of 48 sites of Ni and 12 of 44 of Ir, against 4% of all others.", "The remaining notes are on the crystal's structure and ground state.", "r²SCAN binds monovalent Cu in oxides too weakly against divalent Cu and the metal, by about 0.1 eV for each Cu atom in our test against measurement. So it makes Cu₂O unstable against CuO and Cu, though the real one is stable.", "r²SCAN+U can choose the wrong magnetic order, or give one to a crystal that really has none."], "caution": "Some of these results are doubtful; see the notes after them.", "structure": {"cell": {"a": 9.343, "b": 6.249, "c": 7.91, "beta": 118.78}, "sites": [["Cu", "4e", 0.25, 0.25, 0], ["Cu", "4i", 0.1122, 0, 0.1997], ["Ni", "4h", 0, 0.2624, 0.5], ["Si", "4i", 0.2719, 0, 0.648], ["O", "4i", 0.1048, 0, 0.4335], ["O", "4i", 0.1288, 0, 0.9702], ["O", "4i", 0.4353, 0, 0.6276], ["O", "8j", 0.2433, 0.2174, 0.7447]], "relaxed_in": "r²SCAN+U (U = 2.4 eV on Ni)", "starting_structure": "a calculated one from the Open Quantum Materials Database"}, "values": {"sites": {"Cu1": {"Vzz_1e21_V_per_m2": -4.15, "asymmetry": 0.92, "Vzz_axis": "at 84° to its shortest bond (to O)", "isotope": "63Cu", "quadrupole_coupling_size_MHz": 22.1, "highest_NQR_line_MHz": 12.5}, "Cu2": {"Vzz_1e21_V_per_m2": 14.3, "asymmetry": 0.4, "Vzz_axis": "along c (towards a neighbouring O)", "isotope": "63Cu", "quadrupole_coupling_size_MHz": 75.8, "highest_NQR_line_MHz": 38.9}, "Ni": {"Vzz_1e21_V_per_m2": 3.98, "asymmetry": 0.1, "isotope": "61Ni", "quadrupole_coupling_size_MHz": 15.6, "highest_NQR_line_MHz": 7.81}, "Si": {"Vzz_1e21_V_per_m2": -2.34, "asymmetry": 0.76}, "O1": {"Vzz_1e21_V_per_m2": 3.13, "asymmetry": 0.08, "isotope": "17O", "quadrupole_coupling_size_MHz": 1.94, "highest_NQR_line_MHz": 0.581}, "O2": {"Vzz_1e21_V_per_m2": -3.53, "asymmetry": 0.43, "isotope": "17O", "quadrupole_coupling_size_MHz": 2.19, "highest_NQR_line_MHz": 0.635}, "O3": {"Vzz_1e21_V_per_m2": 5.11, "asymmetry": 0.92, "isotope": "17O", "quadrupole_coupling_size_MHz": 3.16, "highest_NQR_line_MHz": 0.847}, "O4": {"Vzz_1e21_V_per_m2": 4.18, "asymmetry": 0.68, "isotope": "17O", "quadrupole_coupling_size_MHz": 2.59, "highest_NQR_line_MHz": 0.722}}}, "ground_state": {"method": "r²SCAN+U", "program": "our DFT code", "energy_above_hull_meV_per_atom": 42, "magnetic_order": "antiferromagnetic"}, "notes_on_the_results": {"notes": ["By Löwdin's projections, Cu1's d orbitals hold 9.30 electrons, and dxy + dx²−y² − (dxz + dyz)/2 − dz² is −0.55, with z along the axis of Vzz; Cu2's d orbitals hold 9.30 electrons, and dxy + dx²−y² − (dxz + dyz)/2 − dz² is +0.60, with z along the axis of Vzz. These counts move charge from anions to cations, so they compare only between sites with like neighbours, and to about 0.03 electron. A positive imbalance makes Vzz more positive, but uneven p orbitals, which aren't counted, often outweigh it.", "The gradients are those of the magnetic state, whose order, uneven filling of the orbitals or slight distortion can give a site a gradient or an asymmetry that the structure's symmetry forbids. Where it makes a site's atoms differ, the largest is given. Vzz runs from +3.45 to +3.98 at Ni and from +3.88 to +4.18 at O4. An NQR line leaves out the hyperfine field of that order, which would split it.", "Where the asymmetry is near 1, Vzz's sign and axis say little.", "The remaining notes are on the crystal's structure and ground state.", "In its magnetic order, a distortion shifts atoms by up to 0.02 Å, which is averaged out in the structure that is given.", "The crystal has moments on Cu, which has no U, and in our tests on such compounds the gap in r²SCAN+U was typically a third of HSE06's."]}, "run_times": {"this_property": ["Our DFT code, r²SCAN+U single point with electric field gradients (36 atoms, 96 k-points, spin-polarised): 83 s on 16 vCPUs (AMD EPYC).", "Our DFT code, r²SCAN+U single point (36 atoms, 96 k-points, spin-polarised): 1.7 min on 16 vCPUs (AMD EPYC).", "Together these used 49 vCPU-minutes."]}}